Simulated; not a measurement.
{"formula": "C18H12Dy2O14", "space_group": "P-1", "property": "surface energy and band edges", "of": {"face": "(1 1 0)", "termination": "H (out of HO), with O (out of HO) at 0.14 Å, half a plane of H at 0.34 Å, H (out of HO) at 0.67 Å, O (out of HO) at 0.81 Å and 2 C at 1.38 Å beneath it as cut"}, "method": {"name": "r²SCAN+rVV10 on a slab, with HSE06 for the band edges that are marked so", "program": "our DFT code", "known_error": "In our tests on ten faces, ionisation energies were on average 0.4 eV off in HSE06 and 0.8 in r²SCAN, and up to 1.1 and 1.7 too low (MgO), and seven faces' affinities 0.3 and 0.4 eV off on average, and up to 0.9 and 1.2; the surface energy is untested."}, "notes": ["The band edges are the crystal's own, and leave out the face's states in the gap.", "The cut isn't flat, but goes round some atoms.", "The band edges leave out the 4f levels of Dy, which may really lie in the gap and set the ionisation energy or the affinity.", "The slab is bare and stoichiometric. A learned potential (PET-OMat) chose its cut and starting positions, from which r²SCAN+rVV10 relaxed it, with its middle held. A reconstruction may have been missed.", "The remaining notes are on the crystal's structure and ground state.", "Dy is calculated as trivalent, with its 4f electrons held in the core, so their moment and levels are left out. Its PAW file is pslibrary's, regenerated with an added f projector that was set by agreement with VASP.", "The gap in r²SCAN+rVV10 is usually too narrow, but the 4f levels that are left out, above all Pr's and Tb's, can really lie inside a wide gap, and make the real one narrower still."], "caution": "Some of these results are doubtful; see the notes after them.", "values": {"surface_energy_J_per_m2": 0.39, "ionisation_energy_eV": 6.92, "electron_affinity_eV": 3.69, "ionisation_energy_hse06_eV": 7.68, "electron_affinity_hse06_eV": 3.35, "gap_at_face_eV": 2.4, "filled_surface_states_above_valence_top_eV": 0.83, "tensile_surface_stress_averaged_over_directions_N_per_m": 0.3, "outer_atoms_move_out_from_slab_middle_A": {"H": -0.17}}, "structure": {"cell": {"a": 7.028, "b": 7.487, "c": 10.1, "alpha": 75.06, "beta": 72.07, "gamma": 87.9}, "sites": [["Dy", "2i", 0.1862, 0.2844, 0.487], ["H", "2i", 0.2243, 0.4154, 0.1509], ["H", "2i", 0.1895, 0.8028, 0.0857], ["H", "2i", 0.3384, 0.3924, 0.8994], ["H", "2i", 0.2774, 0.6619, 0.3271], ["H", "2i", 0.4387, 0.8069, 0.8494], ["H", "2i", 0.4922, 0.5869, 0.3286], ["C", "2i", 0.0651, 0.4893, 0.8575], ["C", "2i", 0.126, 0.4508, 0.0851], ["C", "2i", 0.1296, 0.464, 0.7095], ["C", "2i", 0.1905, 0.4395, 0.9436], ["C", "2i", 0.2124, 0.9886, 0.2761], ["C", "2i", 0.3264, 0.8879, 0.0478], ["C", "2i", 0.3602, 0.9971, 0.1322], ["C", "2i", 0.419, 0.9286, 0.5569], ["C", "2i", 0.4655, 0.89, 0.916], ["O", "2i", 0.0354, 0.5326, 0.6205], ["O", "2i", 0.1142, 0.8358, 0.3437], ["O", "2i", 0.1961, 0.1278, 0.3246], ["O", "2i", 0.25, 0.9878, 0.6053], ["O", "2i", 0.2719, 0.3587, 0.675], ["O", "2i", 0.3578, 0.5517, 0.3309], ["O", "2i", 0.4722, 0.7655, 0.5908]], "relaxed_in": "r²SCAN+rVV10", "starting_structure": "a measured one from the Crystallography Open Database", "slab": {"atoms": 230, "thickness_A": 24.0, "surface_cell": {"a": 10.08, "b": 10.1, "gamma": 91.3}}}, "ground_state": {"method": "r²SCAN+rVV10", "program": "our DFT code", "energy_above_hull_meV_per_atom": 135, "magnetic_order_without_4f_moments": "none"}, "notes_on_the_results": {"notes": ["Relaxing moves H atoms by up to 1.2 Å, so the values are of a face that has rearranged, and may no longer end as it was cut.", "The cut breaks 2.0 Dy–O (2.31 Å) bonds per nm², besides 3.9 H···O (1.71 Å) hydrogen bonds, for the two new faces together."]}, "run_times": {"this_property": ["The learned potential PET-OMat, first guess at the structure, which DFT may not use (46 atoms): 18 s on 4 vCPUs (Intel Xeon).", "The learned potential PET-OMat, screening and relaxations of candidate slabs, 8 runs: from 9 s (at most 128 atoms) to 21 min (at most 200 atoms, 8 faces) on 16 vCPUs, summing to 58 min.", "Our DFT code, r²SCAN+rVV10 relaxation in a fixed cell, 2 runs (4 k-points, cell with vacuum, 11 steps): 1.9 min (138 atoms) and 4.0 min (230 atoms) on 16 vCPUs (Intel Xeon).", "Our DFT code, r²SCAN+rVV10 single point, 20 runs: from 6 s (46 atoms, 24 k-points) to 32 min (276 atoms, 24 k-points, cell with vacuum) on 16 vCPUs, summing to 95 min.", "Our DFT code, r²SCAN+rVV10 single point with band energies, 3 runs: from 7 s (46 atoms, 12 k-points, bands at 1 k-point) to 2.6 min (230 atoms, 4 k-points, bands at 14 k-points, cell with vacuum) on 16 vCPUs (Intel Xeon), summing to 2.8 min.", "Our DFT code, HSE06 single point with band energies (46 atoms, 12 k-points, bands at 2 k-points): 1.9 min on 16 vCPUs (AMD EPYC).", "Our DFT code, HSE06 single point (138 atoms, 4 k-points, cell with vacuum): 3.1 h on 32 vCPUs (Intel Xeon).", "Together these used 144 vCPU-hours.", "These runs were for 5 cuts of its faces together."]}}